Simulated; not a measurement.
{"formula": "Ba5OSe4", "space_group": "I4", "property": "band gap", "method": {"name": "HSE06, without phonons or spin–orbit coupling, but for the values that name the coupling", "program": "dft", "known_error": "In our tests on 150 semiconductors to which it gave 1 to 4 eV, HSE06 missed the measured gap by 0.3 eV on average, and was up to about 1 eV too narrow in ionic ones."}, "notes": ["The change that spin–orbit coupling makes to the gap is from HSE06 made self-consistent with it.", "In our tests on 16 gaps under 4 eV, HSE06 with the coupling was 0.2 eV narrower than measured on average, and it can be 1 eV narrower in an ionic crystal.", "Coordinates of k are in the reciprocal axes of the conventional cell."], "values": {"band_gap_eV": 2.92, "gap_type": "indirect", "valence_top_at": "Γ", "conduction_bottom_at": "zone-boundary point k = (1, 0, 0)", "least_direct_gap_eV": 3.1, "least_direct_gap_at": "zone-boundary point k = (1, 0, 0)", "band_gap_with_spin_orbit_eV": 2.79, "least_direct_gap_with_spin_orbit_eV": 2.93}, "structure": {"cell": {"a": 10.071, "c": 6.557}, "sites": [["Ba", "2a", 0, 0, 0], ["Ba", "8c", 0.0894, 0.2741, 0.4414], ["O", "2a", 0, 0, 0.3828], ["Se", "8c", 0.093, 0.3008, 0.9374]], "relaxed_in": "r²SCAN+rVV10", "starting_structure": "a calculated one from the Alexandria database"}, "ground_state": {"method": "r²SCAN+rVV10", "program": "dft", "energy_above_hull_meV_per_atom": 85, "band_gap_eV": 2.39, "magnetic_order": "none"}, "run_times": {"this_property": ["HSE06 single point with band energies, 2 runs (10 atoms, bands at 3 k-points): 36 s (3×3×3 k-mesh) and 49 s (45 k-points) on 16 vCPUs (AMD EPYC).", "r²SCAN+SOC single point with band energies (10 atoms, 3×3×3 k-mesh, with a search for the band edges over many further k-points): 15 s on 16 vCPUs (AMD EPYC).", "HSE06+SOC single point with band energies (10 atoms, 3×3×3 k-mesh, bands at 1 k-point): 2.4 min on 32 vCPUs (AMD EPYC).", "r²SCAN single point, 2 runs (10 atoms): 12 s (32 k-points) and 20 s (108 k-points) on 4 vCPUs (AMD EPYC).", "r²SCAN single point with band energies, 6 runs (10 atoms, 32 k-points): from 13 s (bands at 6 k-points) to 28 s (bands at 37 k-points) on 4 vCPUs (AMD EPYC), summing to 1.8 min.", "Together these used 1.9 vCPU-hours."]}}